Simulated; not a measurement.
{"formula": "GdTa4O12", "space_group": "Pm", "property": "relaxed structure and formation energy", "method": {"name": "r²SCAN", "program": "dft", "known_error": "On oxides and halides in our tests, it missed measured formation enthalpies by 0.07 eV per atom and volumes by 1% on average. Its competing phases and elements may have used any of our builds. Put on one zero, their energies agreed within 0.13 meV per atom in nine of ten, but about one magnetic run in fifty ended in another state."}, "notes": ["The values with spin–orbit coupling rest on a further run, with no atom moved and the spins started along c. All the others leave it out.", "The hull is built from a list of measured and predicted phases of these elements, in the same method. Most of those were relaxed by a learned potential and then loosely by DFT, which in a few left the potential's cell as it was.", "In our tests the cohesive energies of 22 transition metals missed by 0.4 eV per atom on average, and a compound carries its elements' errors in proportion.", "A label such as Ta1 counts that element's sites, in the structure's order.", "The formation energy is relative to ferromagnetic hcp Gd, bcc Ta and O₂ molecules.", "r²SCAN can choose the wrong magnetic order, or give one to a crystal that really has none."], "caution": "Some of these results are doubtful; see the notes after them.", "structure": {"cell": {"a": 5.4, "b": 7.863, "c": 5.457, "beta": 90.64}, "sites": [["Gd", "1a", 0, 0, 0], ["Ta", "2c", 0.0021, 0.2688, 0.5303], ["Ta", "2c", 0.5001, 0.2567, 0.0361], ["O", "1a", 0.5735, 0, 0.0622], ["O", "1a", 0.9477, 0, 0.5338], ["O", "1b", 0.0916, 0.5, 0.5447], ["O", "1b", 0.4495, 0.5, 0.0143], ["O", "2c", 0.2049, 0.2065, 0.2521], ["O", "2c", 0.2598, 0.1956, 0.7758], ["O", "2c", 0.7143, 0.2812, 0.3278], ["O", "2c", 0.7888, 0.2527, 0.8262]], "relaxed_in": "r²SCAN", "before_relaxation": {"source": "a calculated one from the Materials Project", "space_group": "Amm2", "cell": {"a": 7.943, "b": 7.9, "c": 7.907}, "sites": [["Gd", "2a", 0, 0, 0], ["Ta", "8f", 0.2573, 0.2472, 0.2814], ["O", "4c", 0.2265, 0, 0.7998], ["O", "4c", 0.2362, 0, 0.2847], ["O", "4d", 0, 0.2409, 0.7977], ["O", "4e", 0.5, 0.24, 0.787], ["O", "8f", 0.2283, 0.2375, 0.038]]}}, "values": {"formation_energy_eV_per_atom": -3.061, "energy_above_hull_meV_per_atom": 98, "cohesive_energy_eV_per_atom": 7.17, "band_gap_eV": 0.33, "gap_is_direct": false, "least_direct_gap_eV": 0.41, "density_g_per_cm3": 7.69, "volume_Å3_per_atom": 13.63, "magnetic_order": "ferromagnetic", "kind_of_order_is_decided_in_this_method": false, "net_moment_μB_per_formula_unit": 8.0, "formation_energy_with_spin_orbit_eV_per_atom": -3.057, "band_gap_with_spin_orbit_eV": 0.33, "dimensions_of_bonding": 3, "is_polar": true, "nearest_neighbours_Å": {"Ta–O": 1.88, "Gd–O": 2.33}, "neighbours": {"Gd": "9 O (8 at 2.33 to 2.56 and 1 at 2.93 Å) [1 more O at 3.11 Å]", "Ta1 and Ta2": "6 O at 1.88 to 2.13 Å [TaO₆ octahedron, uneven bonds, angles 79 to 101°]", "O1, O5, O6 and O8": "2 Ta at 1.94 to 2.06 Å (149 to 161° apart) and 1 Gd at 2.33 to 2.47 Å", "O2": "2 Ta at 2.13 Å (164° apart) and 2 Gd at 2.56 and 2.93 Å", "O3, O4 and O7": "2 Ta at 1.88 to 1.97 Å (150 to 162° apart)"}, "shortest_distances_of_other_pairs_Å": {"Gd–Ta": 3.32, "Ta–Ta": 3.64}, "lowest_mixture_of_other_formulas": [{"formula": "GdTa3O9", "space_group": "P2_1/m", "share_of_atoms": 0.574, "formation_energy_eV_per_atom": -3.294, "structure_is_from": "the Materials Project"}, {"formula": "GdTa7O19", "space_group": "P-6c2", "share_of_atoms": 0.397, "formation_energy_eV_per_atom": -3.196, "structure_is_from": "the Materials Project"}, {"formula": "O2", "space_group": "C2/m", "share_of_atoms": 0.029, "formation_energy_eV_per_atom": -0.028, "structure_is_from": "the Materials Project"}], "energy_above_that_mixture_meV_per_atom": 98}, "notes_on_the_results": {"notes": ["DFT reaches this structure both by itself and after a learned potential has taken the relaxation's first steps. No distortion of lower symmetry was looked for, except any that an order of spins or orbitals brings, so the crystal may be unstable against one.", "The crystal's relaxation began in space group Amm2 with 17 atoms in the primitive cell, and didn't keep that symmetry.", "Through its 9 O, Gd shares faces with 2 Ta, edges with 6 Ta, and corners with 2 Gd. Through its 6 O, Ta1 shares a face with 1 Gd, an edge with 1 Gd, and corners with 6 Ta (Ta–O–Ta 149 to 164°). Through its 6 O, Ta2 shares edges with 2 Gd, and corners with 6 Ta (Ta–O–Ta 149 to 162°).", "Another structure of this formula, one from the Materials Project in space group Amm2, lies 2 meV per atom above the crystal, which counts as a tie, and has nearly the same volume.", "The magnetic order is undecided, since the lowest states are too close to rank with confidence.", "The gap depends on the order: in r²SCAN and on the same k-points, another state, with opposed spins and no net moment, has a gap that is 0.07 eV wider.", "The band gap is indirect, from Γ to the zone-boundary point k = (0.5, 0, 0). Both edges of the gap belong to the minority spin. The least direct gap within one spin lies at the zone-boundary point k = (0.5, 0, 0). Here k is in the reciprocal axes of the conventional cell.", "In r²SCAN, a gap as narrow as this crystal's is often half the real one, or less."]}, "run_times": {"relaxation_and_ground_state": ["r²SCAN single point, 4 runs (17 atoms, spin-polarised): from 24 s (32 k-points) to 39 s (108 k-points, light settings) on 4 vCPUs (AMD EPYC), summing to 2.1 min.", "r²SCAN single point, 18 runs (spin-polarised): from 12 s (17 atoms, 108 k-points, light settings) to 5.7 min (68 atoms, 128 k-points) on 16 vCPUs (AMD EPYC), summing to 18 min.", "r²SCAN relaxation, 4 runs (spin-polarised): from 26 s (17 atoms, 72 k-points, 8 steps) to 29 min (68 atoms, 48 k-points, 22 steps) on 16 vCPUs (AMD EPYC), summing to 36 min.", "r²SCAN single point with band energies, 4 runs (17 atoms, spin-polarised): from 18 s (60 k-points, bands at 15 k-points) to 48 s (168 k-points, bands at 187 k-points) on 16 vCPUs (AMD EPYC), summing to 2.0 min.", "r²SCAN+SOC single point with band energies (17 atoms, 60 k-points, bands at 15 k-points): 2.8 min on 16 vCPUs (AMD EPYC).", "Together these used 16 vCPU-hours."]}}